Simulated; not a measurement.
{"formula": "Ca11Zn4In9", "space_group": "Cmmm", "property": "relaxed structure and formation energy", "method": {"name": "r²SCAN", "program": "dft", "known_error": "On alloys and other crystals with few anions or none in our tests, it missed measured formation enthalpies by 0.05 eV per atom and volumes by 1.5% on average. Its competing phases and elements may have used any of our builds. Put on one zero, their energies agreed within 0.13 meV per atom in nine of ten, but about one magnetic run in fifty ended in another state."}, "notes": ["A learned potential took the relaxation's first steps, and DFT finished it. No distortion of lower symmetry was looked for, except any that an order of spins or orbitals brings, so the crystal may be unstable against one.", "The hull is built from a list of measured and predicted phases of these elements, in the same method. Most of those were relaxed by a learned potential and then loosely by DFT, which in a few left the potential's cell as it was.", "The states at the Fermi level are averaged over about 0.1 eV.", "A label such as Ca1 counts that element's sites, in the structure's order.", "The formation energy is relative to fcc Ca, hcp Zn and tetragonal In.", "Our list of phases has no other structure of this formula, so none was compared."], "values": {"formation_energy_eV_per_atom": -0.481, "energy_above_hull_meV_per_atom": 38, "cohesive_energy_eV_per_atom": 2.58, "band_gap_eV": 0.0, "states_at_fermi_level_per_eV_per_atom": 0.44, "unenhanced_sommerfeld_coefficient_mJ_per_K2_per_mol_of_atoms": 1.04, "density_g_per_cm3": 4.57, "volume_Å3_per_atom": 26.3, "magnetic_order": "none", "dimensions_of_bonding": 3, "is_polar": false, "nearest_neighbours_Å": {"Ca–Zn": 2.99, "Zn–In": 3.0, "Ca–In": 3.27}, "neighbours": {"Ca1": "8 In at 3.32 Å and 4 Ca (2 at 3.64 and 2 at 3.76 Å) [cuboctahedron]", "Ca2 and Ca4": "4 Zn at 3.02 to 3.03 Å and 6 In at 3.38 to 3.46 Å", "Ca3": "8 In (4 at 3.41 and 4 at 3.57 Å) and 5 Ca (2 at 3.52, 1 at 3.64 and 2 at 3.76 Å)", "Ca5": "2 Zn at 2.99 Å, 6 In (2 at 3.27, 2 at 3.33 and 2 at 3.46 Å) and 4 Ca (1 at 3.41, 1 at 3.52 and 2 at 3.76 Å)", "Zn": "6 Ca (2 at 2.99, 2 at 3.02 and 2 at 3.03 Å) and 3 In (1 at 3.00, 1 at 3.03 and 1 at 3.25 Å)", "In1": "4 Zn at 3.25 Å and 8 Ca (4 at 3.40 and 4 at 3.46 Å)", "In2 and In3": "1 Zn at 3.00 to 3.03 Å, 1 In at 3.05 to 3.16 Å and 8 Ca at 3.27 to 3.57 Å"}, "shortest_distances_of_other_pairs_Å": {"Zn–Zn": 3.76}, "lowest_mixture_of_other_formulas": [{"formula": "CaIn", "space_group": "I4/mmm", "share_of_atoms": 0.75, "formation_energy_eV_per_atom": -0.586, "structure_is_from": "the Materials Project"}, {"formula": "CaZn2", "space_group": "Imma", "share_of_atoms": 0.25, "formation_energy_eV_per_atom": -0.318, "structure_is_from": "the Materials Project"}], "energy_above_that_mixture_meV_per_atom": 38}, "structure": {"cell": {"a": 14.952, "b": 22.472, "c": 3.757}, "sites": [["Ca", "2a", 0, 0, 0], ["Ca", "4g", 0.306, 0, 0], ["Ca", "4i", 0, 0.1619, 0], ["Ca", "4i", 0, 0.3738, 0], ["Ca", "8p", 0.2348, 0.1747, 0], ["Zn", "8q", 0.1542, 0.3978, 0.5], ["In", "2c", 0.5, 0, 0.5], ["In", "8q", 0.1019, 0.269, 0.5], ["In", "8q", 0.1491, 0.0702, 0.5]], "relaxed_in": "r²SCAN", "before_relaxation": {"source": "a calculated one from the Alexandria database", "space_group": "Cmmm", "cell": {"a": 14.986, "b": 22.49, "c": 3.829}, "sites": [["Ca", "2a", 0, 0, 0], ["Ca", "4g", 0.3008, 0, 0], ["Ca", "4i", 0, 0.1624, 0], ["Ca", "4i", 0, 0.3707, 0], ["Ca", "8p", 0.237, 0.1736, 0], ["Zn", "8q", 0.1518, 0.3997, 0.5], ["In", "2c", 0.5, 0, 0.5], ["In", "8q", 0.1033, 0.2669, 0.5], ["In", "8q", 0.1454, 0.0709, 0.5]]}}, "notes_on_the_results": {"notes": ["No moments survive from a start with parallel spins."]}, "run_times": {"relaxation_and_ground_state": ["The learned potential PET-MAD, first guess at the structure, which DFT may not use (24 atoms): 11 s on 4 vCPUs (AMD EPYC).", "r²SCAN single point, 2 runs (24 atoms): 33 s (56 k-points, light settings) and 59 s (18 k-points, spin-polarised) on 4 vCPUs (Intel Xeon).", "r²SCAN single point, 2 runs (24 atoms): 28 s (56 k-points, spin-polarised, light settings) and 40 s (168 k-points) on 16 vCPUs (Intel Xeon).", "r²SCAN relaxation, 2 runs (24 atoms, 4 steps): 24 s (64 k-points) and 49 s (168 k-points) on 16 vCPUs (Intel Xeon).", "r²SCAN single point with band energies (24 atoms, 99 k-points, bands at 94 k-points): 90 s on 16 vCPUs (Intel Xeon).", "Together these used 68 vCPU-minutes."]}}